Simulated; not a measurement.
{"formula": "CsMnP", "space_group": "P4/nmm", "property": "magnetic ground state among collinear orders", "method": {"name": "r²SCAN+rVV10", "program": "dft", "known_error": "On insulators without a U in our tests, it told rightly whether a magnet has a net moment or is an antiferromagnet in 124 of 135, missed measured ordered moments by 0.4 μB on average, and gave an order to 9 of 22 that really have none. Its competing phases and elements may have used one too. Put on one zero, their energies agreed within 0.13 meV per atom in nine of ten, but about one magnetic run in fifty ended in another state."}, "notes": ["The moments are spins alone, and a site's is that within a sphere whose radius is about 0.4 of its atom's shortest bond.", "Without a U, the gap in r²SCAN+rVV10 of a compound with moments on an open d shell can be several times too narrow."], "caution": "Some of these results are doubtful; see the notes after them.", "structure": {"origin_choice": 2, "cell": {"a": 4.222, "c": 8.854}, "sites": [["Cs", "2c", 0.25, 0.25, 0.3483], ["Mn", "2a", 0.75, 0.25, 0], ["P", "2c", 0.25, 0.25, 0.8519]], "relaxed_in": "r²SCAN+rVV10", "starting_structure": "a measured one from the Crystallography Open Database"}, "values": {"magnetic_order": "antiferromagnetic", "kind_of_order_is_decided_in_this_method": true, "net_moment_μB_per_formula_unit": 0.0, "site_moments_μB": {"Mn": [3.88, -3.88]}, "list_of_orders": [{"order": "the ground state's order (spins opposed in all of the Mn–Mn pairs at 2.99 Å and half at 8.85 Å)", "energy_meV_per_magnetic_atom": -482}, {"order": "spins opposed in all of the Mn–Mn pairs at 2.99 Å and none at 8.85 Å", "energy_meV_per_magnetic_atom": -482}, {"order": "spins opposed in half of the Mn–Mn pairs at 2.99 Å and all at 8.85 Å", "energy_meV_per_magnetic_atom": -374}, {"order": "spins opposed in half of the Mn–Mn pairs at 2.99 Å and none at 8.85 Å", "energy_meV_per_magnetic_atom": -308}, {"order": "parallel spins", "energy_meV_per_magnetic_atom": 0}]}, "measured": ["The measured magnetic order is antiferromagnetic, in a pattern that doubles the cell along c, by neutron diffraction (Schucht et al., Zeitschrift für anorganische und allgemeine Chemie, 1999).", "The measured ordered moment of its Mn atoms is 3.55 μB, at 5 K, by neutron diffraction, on a powder (Schucht et al., Zeitschrift für anorganische und allgemeine Chemie, 1999).", "A real order can be non-collinear, or repeat over a longer distance than any of the few arrangements that are calculated.", "An ordered moment that is measured by neutrons includes the orbital part, and in an antiferromagnet is lowered by zero-point fluctuations of the spins, while a calculated one is the spin within a sphere."], "ground_state": {"method": "r²SCAN+rVV10", "program": "dft", "energy_above_hull_meV_per_atom": 0}, "notes_on_the_results": {"notes": ["By their coarse meshes of k-points, the list's energies can be several meV off.", "Spins are opposed in all of the Mn–Mn pairs at 2.99 Å and in none at 4.22 Å.", "This is the lowest state found from 16 collinear starts. The list's distances and energies, per Mn, are from rougher runs with fewer k-points, on one structure close to the final one. With the two compared states relaxed and with the full k-points, this state lies 465 meV per Mn below parallel spins. The list leaves out further states, from −2.8 up. In the list, the state at 0 is a metal."]}}